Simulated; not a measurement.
{"formula": "Cs3AuI2", "space_group": "Immm", "property": "spin–orbit splittings at the band edges", "method": {"name": "r²SCAN with spin–orbit coupling", "program": "dft", "known_error": "In our tests on 11 semiconductors with no atom heavier than tellurium, r²SCAN's split-off energies were typically 5% under the measured ones (in Carrier and Wei, arXiv:cond-mat/0403409), while its gaps are usually too narrow, and its spin splittings have had only one test against measurement (Sakano et al., arXiv:1205.3005)."}, "notes": ["The bands, and so the gap, were made self-consistent with spin–orbit coupling, with no atom moved.", "The crystal has an inversion, which with time reversal keeps every level twofold, so no band's spins are split.", "Coordinates of k are in the reciprocal axes of the conventional cell.", "The remaining notes are on the crystal's structure and ground state.", "In our tests on compounds of Rh, Ir, Pd, Pt or Au with oxygen or a halogen, the gap in r²SCAN+rVV10 was typically 30 to 50% narrower than HSE06's, which may itself be too wide."], "values": {"r²SCAN_gap_without_the_coupling_eV": 3.62, "r²SCAN_gap_with_the_coupling_eV": 3.55, "valence_top_at": "zone-boundary point k = (0.5, 0.5, 0)", "conduction_bottom_at": "zone-boundary point k = (0, 0.5, 0.5)", "valence_spin_splitting_meV": 0, "valence_spin_splitting_coefficient_α_eV_Å": 0, "conduction_spin_splitting_meV": 0, "conduction_spin_splitting_coefficient_α_eV_Å": 0}, "structure": {"cell": {"a": 5.296, "b": 7.531, "c": 15.918}, "sites": [["Cs", "2a", 0, 0, 0], ["Cs", "4i", 0, 0, 0.345], ["Au", "2d", 0.5, 0, 0.5], ["I", "4j", 0.5, 0, 0.1711]], "relaxed_in": "r²SCAN+rVV10", "starting_structure": "a guess, made by putting other elements into a structure that a learned potential had relaxed, and scaling its cell"}, "ground_state": {"method": "r²SCAN+rVV10", "program": "dft", "energy_above_hull_meV_per_atom": 72, "magnetic_order": "none"}, "notes_on_the_results": {"notes": ["Without the coupling, neither edge is a threefold level that lies clear of the other bands, so no split-off energy is given."]}, "run_times": {"this_property": ["r²SCAN single point, 2 runs (6 atoms): 10 s (36 k-points) and 21 s (135 k-points) on 4 vCPUs (Intel Xeon).", "r²SCAN single point with band energies, 3 runs (6 atoms, 36 k-points): from 10 s (bands at 15 k-points) to 24 s (bands at 34 k-points) on 4 vCPUs (Intel Xeon), summing to 49 s.", "r²SCAN+SOC single point with band energies (6 atoms, 36 k-points, with a search for the band edges over many further k-points): 12 s on 16 vCPUs (Intel Xeon).", "Together these used 8.5 vCPU-minutes."]}}